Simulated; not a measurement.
{"formula": "Zr6InAl", "space_group": "Pm-3", "property": "electric field gradients and quadrupole couplings", "method": {"name": "r²SCAN", "program": "dft", "known_error": "In our tests on 74 crystals, 83 quadrupole couplings of various elements lay typically 10% from the measured ones, and within 25% four times in five, though small ones can be far off."}, "notes": ["The gradients are for atoms at rest. Vzz is the tensor's principal value of largest size. A coupling is the size of eQVzz/h, for the isotope's tabulated quadrupole moment Q (Stone, IAEA, INDC(NDS)-0833, 2021).", "Spin–orbit coupling is left out, which can move the gradients at and beside In. In our tests it moved some heavy elements' by next to nothing, and Bi's in Bi₂Se₃ by over half."], "structure": {"cell": {"a": 5.595}, "sites": [["Zr", "6f", 0.2526, 0, 0.5], ["In", "1a", 0, 0, 0], ["Al", "1b", 0.5, 0.5, 0.5]], "relaxed_in": "r²SCAN", "starting_structure": "a calculated one from the Alexandria database"}, "values": {"sites": {"Zr": {"Vzz_1e21_V_per_m2": 11.2, "asymmetry": 0.07, "Vzz_axis": "along ⟨100⟩ (towards a neighbouring Zr)", "isotope": "91Zr", "quadrupole_coupling_size_MHz": 47.7, "highest_NQR_line_MHz": 14.3}, "In": {"Vzz_1e21_V_per_m2": 0.0}, "Al": {"Vzz_1e21_V_per_m2": 0.0}}}, "ground_state": {"method": "r²SCAN", "program": "dft", "energy_above_hull_meV_per_atom": 37, "magnetic_order": "none"}, "notes_on_the_results": {"notes": ["Among the atoms of Zr, Vzz lies along 3 different directions.", "The remaining notes are on the crystal's structure and ground state.", "The crystal lies 37 meV per atom above another structure of this formula, one from Alexandria in space group P4/mmm."]}, "run_times": {"this_property": ["r²SCAN single point with electric field gradients (8 atoms, 2,662 k-points): 7 s on 16 vCPUs (AMD EPYC).", "r²SCAN single point with electric field gradients (8 atoms, 1,024 k-points): 13 s on 4 vCPUs (AMD EPYC).", "Together these used 2.7 vCPU-minutes."]}}